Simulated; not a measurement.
{"formula": "Sr2IrAl3", "space_group": "P6_3/mmc", "property": "Mössbauer parameters", "of": {"nucleus": "193Ir"}, "method": {"name": "r²SCAN", "program": "dft", "known_error": "These runs use's own PAW data, which differ from the ground state's."}, "notes": ["Spin–orbit coupling is left out, which can move the gradients at and beside Ir. In our tests it moved some heavy elements' by next to nothing, and Bi's in Bi₂Se₃ by over half.", "The line was fitted to shifts from −2.26 to +0.26 mm/s, so one outside that range may be further off."], "structure": {"cell": {"a": 5.867, "c": 8.795}, "sites": [["Sr", "4f", "1/3", "2/3", 0.0509], ["Ir", "2a", 0, 0, 0], ["Al", "6h", 0.849, 0.698, 0.25]], "relaxed_in": "r²SCAN", "starting_structure": "a calculated one from the Alexandria database"}, "values": {"sites": {"Ir": {"isomer_shift_mm_per_s": 0.31, "quadrupole_splitting_mm_per_s": -1.99, "Vzz_1e21_V_per_m2": -12.9, "asymmetry": 0, "Vzz_axis": "along c"}}}, "ground_state": {"method": "r²SCAN", "program": "dft", "energy_above_hull_meV_per_atom": null, "magnetic_order": "none"}, "notes_on_the_results": {"notes": ["The parameters are for atoms at rest. Velocities are for the γ ray of 73 keV. The splitting has the sign of eQVzz, for the ground level's tabulated quadrupole moment Q of +751 mb (Stone, IAEA, INDC(NDS)-0833, 2021).", "By Löwdin's projections in the DFT code, Ir's d orbitals hold 8.10 electrons, and dxy + dx²−y² − (dxz + dyz)/2 − dz² is +0.15, with z along the axis of Vzz. These counts move charge from anions to cations, so they compare only between sites with like neighbours, and to about 0.03 electron. A positive imbalance makes Vzz more positive, but uneven p orbitals, which aren't counted, often outweigh it.", "The isomer shift is against Ir metal, from the density at the nucleus by a straight line that is fitted to the measured shifts of 7 sites. So few sites make the known error itself unsure, and five of them are complex ions, which we calculated in salts of our own choice.", "The remaining notes are on the crystal's structure and ground state.", "We don't give the energy above the hull, which is in doubt."]}, "run_times": {"this_property": ["r²SCAN single point with electric field gradients (12 atoms, 968 k-points): 38 s on 4 vCPUs (Intel Xeon).", "r²SCAN single point with electric field gradients on a coarser k-mesh as a check (12 atoms, 486 k-points): 21 s on 4 vCPUs (Intel Xeon).", "r²SCAN single point (12 atoms, 486 k-points): 15 s on 4 vCPUs (Intel Xeon).", "Together these used 4.9 vCPU-minutes."]}}